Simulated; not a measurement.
{"formula": "NaSrAs", "space_group": "Pnma", "property": "band gap", "method": {"name": "HSE06, without phonons or spin–orbit coupling, but for the values that name the coupling", "program": "dft", "known_error": "In our tests on 150 semiconductors to which it gave 1 to 4 eV, HSE06 missed the measured gap by 0.3 eV on average, and was up to about 1 eV too narrow in ionic ones."}, "notes": ["In our tests on 16 gaps under 4 eV, HSE06 with the coupling was 0.2 eV narrower than measured on average, and it can be 1 eV narrower in an ionic crystal."], "structure": {"cell": {"a": 7.79, "b": 4.584, "c": 9.001}, "sites": [["Na", "4c", 0.1369, 0.25, 0.0614], ["Sr", "4c", 0.0353, 0.25, 0.6822], ["As", "4c", 0.2501, 0.25, 0.38]], "relaxed_in": "r²SCAN+rVV10", "starting_structure": "a guess, made by putting other elements into another crystal's structure, and relaxing or resizing it with learned potentials"}, "values": {"band_gap_eV": 1.7, "gap_type": "direct", "valence_top_at": "Γ", "conduction_bottom_at": "Γ", "least_direct_gap_eV": 1.7, "band_gap_with_spin_orbit_eV": 1.64}, "ground_state": {"method": "r²SCAN+rVV10", "program": "dft", "energy_above_hull_meV_per_atom": 8, "band_gap_eV": 1.59, "magnetic_order": "none"}, "notes_on_the_results": {"notes": ["The gap with spin–orbit coupling is HSE06's, less the 0.06 eV that the coupling takes from the gap in r²SCAN on this structure.", "The remaining notes are on the crystal's structure and ground state.", "The crystal lies 8 meV per atom above another structure of this formula, a measured one (COD 8104016) in space group P-62m."]}, "run_times": {"this_property": ["HSE06 single point with band energies (12 atoms, 45 k-points, bands at 5 k-points): 30 s on 16 vCPUs (Intel Xeon).", "r²SCAN single point, 2 runs (12 atoms): 16 s (45 k-points) and 44 s (128 k-points) on 4 vCPUs (Intel Xeon).", "r²SCAN single point with band energies (12 atoms, 45 k-points, bands at 67 k-points): 10 s on 16 vCPUs (Intel Xeon).", "r²SCAN single point with band energies (12 atoms, 45 k-points, bands at 4 k-points): 25 s on 4 vCPUs (Intel Xeon).", "r²SCAN+SOC single point with band energies (12 atoms, 45 k-points, with a search for the band edges over many further k-points): 9 s on 16 vCPUs (AMD EPYC).", "Together these used 19 vCPU-minutes.", "Of these, the runs added for a study of the band edges with spin–orbit coupling (methods run: r²SCAN, r²SCAN+SOC) used 11 vCPU-minutes.", "A calculation may also rest on runs that weren't added for it."]}}